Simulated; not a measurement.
{"fragment": "H", "formula": "H", "covered_by": "(EtCp)*, 4 in the cell, or 2.5 a nm²", "abbreviations": {"EtCp": "ethylcyclopentadienyl, C7H9"}, "face": "Rh(111)", "about": "Part of a network of reactions for the thermal atomic layer deposition of Rh on itself. The slab was cut from the crystal at rev-vdW-DF2's lattice (a = 3.811 Å), and is 6.6 Å thick, with its lowest 50% of atoms held. In rev-vdW-DF2's tests of this slab with Cl, CO and an adatom, a finer k-mesh than the energies' moved an energy of adsorption by up to 0.01 eV (0.6%), a wider cell (where the site was the same) by 0.04 eV (2.1%), and more held layers by 0.06 eV (3.0%), where the percentages are of those energies' mean size. The clean slab has no moment in rev-vdW-DF2, but r²SCAN+rVV10 has a magnetic state that is 3 meV an atom lower, which isn't used.", "method": "Plane-wave PAW DFT in our DFT code. rev-vdW-DF2 made the structures and vibrations, from starts that learned potentials proposed, and r²SCAN+rVV10, optB88-vdW and RPBE are single points on those structures. optB88-vdW is close kin to rev-vdW-DF2, so their agreement shows little. RPBE has no dispersion, so it binds large fragments too weakly, to the slab and to each other. A star marks what is adsorbed. Energies are electronic, with no zero-point energy unless they say so. PET-MAD ran with D3 dispersion. The slab is Rh100, with its lowest 50 atoms held, in a cell of 1.57 nm² by 25 Å, with a dipole correction. Its k-mesh is 2×2 shifted for structures and 3×3 for energies, which are extrapolated from a Gaussian smearing of 0.2 eV. Each energy had a search for lower electronic states. rev-vdW-DF2's also tested for a magnet, and the other methods have spin only where it found one. In a bond or a structure the slab's atoms are marked (s) and the layer's (l), and z is from the slab's highest atom under the layer alone. Atoms count as bonded within 1.22 times the sum of their covalent radii plus 0.1 Å, and hollows of different stacking aren't told apart. Wavenumbers are with the slab held still, so by the reduced mass the stretch of a bond to one of its atoms is too low, by up to about half where that atom is much the lighter. The layer is held still too, so the stretch of a heavy atom's bond to one of its light atoms can be several times too low. The layer's copies are spectators, and whatever the equation names is added to them. Every structure has that same count, which stay whole on the slab but are arranged anew, and its energy is taken against the layer alone, as its own search arranged it, which needn't be the lowest way. What is added can squeeze the spectators into the rest of a small cell, which can cost more than on a wide face at this coverage. Only a metal atom that is added, bare or in a complex, may bond to spectators, and not if one of its ligands is their like. Any other bond to one counts as another species, and so as another step. Whether such a layer would form, or last at a process's temperature, isn't tested here.", "the_layer_alone_in_rev-vdW-DF2": {"copies_by_their_bonds": {"C to 1 Rh (×5)": 4}}, "known_errors": ["Against 9 binding energies of H, O and small molecules on Ru, Rh and Ir, derived from measurements, the mean absolute error was 0.33 eV (29% of the mean size) in rev-vdW-DF2, 0.49 (43%) in r²SCAN+rVV10, 0.33 (29%) in optB88-vdW and 0.29 (25%) in RPBE. In rev-vdW-DF2, all of them were too strong. RPBE's error is mostly that of NH₃ and two alkanes, which it binds too weakly or not at all. In rev-vdW-DF2, 7 differences between them of over 0.2 eV (0.61 on average) were 25% off, and 100% had the right sign. So rev-vdW-DF2 missed our pass mark (0.2 eV and 25%, with differences under 50% off and 85% right in sign). Trends between faces are barely tested. No measured case had a halogen, a precursor or a large ligand, or was on Mo or a compound.", "That check is of clean faces. Among spectators only two values were checked, water's binding among O on Ru and CO's barrier to burning among O on Rh (with 0.44 of a layer, against the measured 0.5), and the mean absolute error was 0.18 eV (20% of the mean size) in rev-vdW-DF2, 0.33 (37%) in r²SCAN+rVV10, 0.18 (21%) in optB88-vdW and 0.27 (30%) in RPBE. These are too few for a pass.", "A lower arrangement may exist. A fragment that is no step's reactant has seldom had such a start.", "Of 161 random states and tops on covered faces, a search twice as long from another seed found one lower by over 0.1 eV for 29 (18%), by 1.12 eV at most, and only a higher one for 25. It found one for 1 of the 2 that had none.", "In 14 random cases with no spin in the narrower cells, VASP's r²SCAN+rVV10 gave the saddles' heights over their two ends within 0.008 eV of this program's on average (1.0% of their mean size), and 0.04 eV at worst."], "search": "The learned potential PET-MAD relaxed 73 starts, and then 32 changes to the lowest. Some were set aside, as it bonded to a spectator (7 starts); a spectator broke up (7 starts). Another learned potential relaxed the lowest again. DFT relaxed 4 of the proposed structures.", "reaction": "0.5 H2(g) → H*", "its_energy_eV": {"covered": {"rev-vdW-DF2": -0.41, "r²SCAN+rVV10": -0.53, "optB88-vdW": -0.34, "RPBE": -0.22, "range": "0.31 eV, 83% of their mean size (0.19 eV without RPBE)", "signs": "agree"}, "clean": {"rev-vdW-DF2": -0.52, "r²SCAN+rVV10": -0.64, "optB88-vdW": -0.46, "RPBE": -0.37}}, "rise_from_the_clean_face_eV": {"rev-vdW-DF2": 0.11, "r²SCAN+rVV10": 0.11, "optB88-vdW": 0.12, "RPBE": 0.16, "range": "0.05 eV, 40% of their mean size (0.01 eV without RPBE)", "signs": "agree"}, "in_rev-vdW-DF2": {"bonded": "H to 3 Rh", "bonded_on_the_clean_face": "H to 3 Rh", "bonds_to_the_slab_Å": {"H1–Rh(s)": [1.82, 1.86, 1.87]}, "bader_charge_e": -0.19, "work_function_eV": {"the_layer_alone": 3.64, "with_it": 3.68}, "wavenumbers_cm-1": "709 824 1119", "to_the_nearest_spectators_Å": ["H1–H(l) 2.42", "H1–H(l) 2.92", "H1–H(l) 3.52"], "structure_Å": "H1 0.00 0.00 0.76; Rh(s) 0.03 -1.59 -0.21; Rh(s) -1.31 0.81 -0.21; Rh(s) 1.38 0.80 -0.22; H(l) 1.57 -0.87 2.39; H(l) -2.34 0.87 2.27; H(l) -1.14 2.88 2.44"}, "notes": ["Some of the clean face's values are from a cell of another width."], "run_times": ["a search for a fragment's layers with the learned potential PET-MAD (196 atoms): 5,414 s on 16 vCPUs (AMD EPYC).", "anneals by molecular dynamics, and relaxations with a learned potential, and not DFT (164 atoms): 138 s on one shared H100.", "relaxations with a learned potential, and not DFT, 2 runs (164 to 165 atoms): 1 to 2 s each on one shared H100.", "rev-vdW-DF2 relaxation of a slab in our DFT code, 9 runs (164 to 165 atoms): 261 to 472 s each on 16 vCPUs (AMD EPYC, Intel Xeon).", "rev-vdW-DF2 single point on a slab in our DFT code, with a search for lower electronic states, 4 runs (164 to 165 atoms): 133 to 3,042 s each on 16 vCPUs (AMD EPYC, Intel Xeon).", "a search for a fragment's poses with the learned potential PET-MAD (101 atoms): 57 s on 16 vCPUs (AMD EPYC).", "a search for a fragment's poses among spectators with the learned potential PET-MAD (165 atoms): 415 s on 16 vCPUs (AMD EPYC).", "r²SCAN+rVV10 single point on a slab in our DFT code, with a search for lower electronic states, 2 runs (164 to 165 atoms): 553 to 833 s each on 16 vCPUs (Intel Xeon).", "optB88-vdW single point on a slab in our DFT code, with a search for lower electronic states, 2 runs (164 to 165 atoms): 164 to 169 s each on 16 vCPUs (AMD EPYC).", "RPBE single point on a slab in our DFT code, with a search for lower electronic states, 2 runs (164 to 165 atoms): 108 to 146 s each on 16 vCPUs (AMD EPYC).", "rev-vdW-DF2 force constants of an adsorbate by finite differences in our DFT code (165 atoms): 237 s on 16 vCPUs (Intel Xeon)."]}